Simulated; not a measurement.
{"formula": "Ti2MoZn", "space_group": "P4/mmm", "property": "relaxed structure and formation energy", "method": {"name": "r²SCAN", "program": "dft", "known_error": "On alloys and other crystals with few anions or none in our tests, it missed measured formation enthalpies by 0.05 eV per atom and volumes by 1.5% on average. Its competing phases and elements may have used any of our builds. Put on one zero, their energies agreed within 0.13 meV per atom in nine of ten, but about one magnetic run in fifty ended in another state."}, "notes": ["A learned potential took the relaxation's first steps, and DFT finished it. No distortion of lower symmetry was looked for, except any that an order of spins or orbitals brings, so the crystal may be unstable against one.", "The hull is built from a list of measured and predicted phases of these elements, in the same method. Most of those were relaxed by a learned potential and then loosely by DFT, which in a few left the potential's cell as it was.", "In our tests the cohesive energies of 22 transition metals missed by 0.4 eV per atom on average, and a compound carries its elements' errors in proportion.", "The states at the Fermi level are averaged over about 0.1 eV.", "The formation energy is relative to ω-Ti (lower in r²SCAN than its usual form), bcc Mo and hcp Zn."], "structure": {"cell": {"a": 4.299, "c": 3.329}, "sites": [["Ti", "2e", 0, 0.5, 0.5], ["Mo", "1a", 0, 0, 0], ["Zn", "1c", 0.5, 0.5, 0]], "relaxed_in": "r²SCAN", "before_relaxation": {"source": "a calculated one from the Open Quantum Materials Database", "space_group": "P4/mmm", "cell": {"a": 4.311, "c": 3.329}, "sites": [["Ti", "2e", 0, 0.5, 0.5], ["Mo", "1a", 0, 0, 0], ["Zn", "1c", 0.5, 0.5, 0]]}}, "values": {"formation_energy_eV_per_atom": -0.183, "energy_above_hull_meV_per_atom": 31, "cohesive_energy_eV_per_atom": 4.3, "band_gap_eV": 0.0, "states_at_fermi_level_per_eV_per_atom": 0.92, "unenhanced_sommerfeld_coefficient_mJ_per_K2_per_mol_of_atoms": 2.16, "density_g_per_cm3": 6.94, "volume_Å3_per_atom": 15.38, "magnetic_order": "none", "dimensions_of_bonding": 3, "is_polar": false, "nearest_neighbours_Å": {"Ti–Mo": 2.72, "Ti–Zn": 2.72}, "neighbours": {"Ti": "4 Mo at 2.72 Å, 4 Zn at 2.72 Å and 6 Ti (4 at 3.04 and 2 at 3.33 Å)", "Mo": "8 Ti at 2.72 Å, 4 Zn at 3.04 Å and 2 Mo at 3.33 Å", "Zn": "8 Ti at 2.72 Å and 4 Mo at 3.04 Å"}, "shortest_distances_of_other_pairs_Å": {"Zn–Zn": 3.33}, "lowest_mixture_of_other_formulas": [{"formula": "Ti3MoZn2", "space_group": "Cmmm", "share_of_atoms": 0.75, "formation_energy_eV_per_atom": -0.228, "structure_is_by_analogy": true}, {"formula": "Ti3Mo2", "space_group": "R-3m", "share_of_atoms": 0.156, "formation_energy_eV_per_atom": -0.101, "structure_is_by_analogy": true}, {"formula": "TiMo2", "space_group": "I4/mmm", "share_of_atoms": 0.094, "formation_energy_eV_per_atom": -0.147, "structure_is_from": "OQMD"}], "energy_above_that_mixture_meV_per_atom": 17}, "notes_on_the_results": {"notes": ["The crystal lies 31 meV per atom above another structure of this formula, one from OQMD in space group P4/mmm too but with its atoms arranged differently. That structure has a formation energy of −0.214 eV per atom and 15.7 Å³ per atom, and is listed with 4 atoms in its primitive cell. On its own mesh of k-points, that structure's gap is zero in r²SCAN.", "No lower state came from starting with parallel or opposed spins."]}, "run_times": {"relaxation_and_ground_state": ["The learned potential PET-MAD, first guess at the structure, which DFT may not use (4 atoms): 13 s on 4 vCPUs (Intel Xeon).", "r²SCAN single point, 16 runs: from 7 s (4 atoms, 504 k-points, light settings) to 25 s (8 atoms, 256 k-points, spin-polarised, light settings) on 4 vCPUs (Intel Xeon), summing to 3.5 min.", "r²SCAN relaxation (4 atoms, 588 k-points, 6 steps): 9 s on 4 vCPUs (Intel Xeon).", "r²SCAN relaxation (4 atoms, 3,380 k-points, 6 steps): 7 s on 16 vCPUs (Intel Xeon).", "r²SCAN single point with band energies (4 atoms, 686 k-points, bands at 312 k-points): 10 s on 4 vCPUs (Intel Xeon).", "Together these used 18 vCPU-minutes."]}}